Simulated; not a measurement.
{"formula": "PrGdH2Br4", "space_group": "P-6m2", "property": "band gap", "method": {"name": "HSE06, without phonons or spin–orbit coupling", "program": "our DFT code"}, "notes": ["Whether the gap is direct is judged in the zone of the magnetic cell, which is 4 times as large as the crystal's primitive cell and folds its bands.", "Real 4f levels can lie within the gap, and absorb light below it.", "HSE06 with spin–orbit coupling isn't set up here for magnets.", "The remaining notes are on the crystal's structure and ground state.", "Pr is calculated as trivalent, with its 4f electrons held in the core, so their moment and levels are left out. Its PAW file is pslibrary's, regenerated with an added f projector that was set by agreement with VASP.", "r²SCAN+rVV10 can choose the wrong magnetic order, or give one to a crystal that really has none."], "values": {"band_gap_eV": 4.5, "gap_type": "indirect", "least_direct_gap_eV": 4.57, "band_gap_with_spin_orbit_eV": null}, "structure": {"cell": {"a": 3.943, "c": 14.003}, "sites": [["Pr", "1a", 0, 0, 0], ["Gd", "1b", 0, 0, 0.5], ["H", "1c", "1/3", "2/3", 0], ["H", "1f", "2/3", "1/3", 0.5], ["Br", "2h", "1/3", "2/3", 0.3649], ["Br", "2i", "2/3", "1/3", 0.1418]], "relaxed_in": "r²SCAN+rVV10", "starting_structure": "a calculated one from the Open Quantum Materials Database"}, "ground_state": {"method": "r²SCAN+rVV10", "program": "our DFT code", "energy_above_hull_meV_per_atom": 6, "band_gap_eV": 3.26, "magnetic_order_without_the_4f_moments_of_Pr": "antiferromagnetic"}, "notes_on_the_results": {"on_the_method": {"known_error": "In our tests on ten ionic halides to which it gave 4 to 6 eV, HSE06 was 1.1 to 2.6 eV narrower than the measured band gap."}}, "run_times": {"this_property": ["Our DFT code, HSE06 single point with band energies, 2 runs (32 atoms, 9 k-points, spin-polarised): 19 min (bands at 5 k-points) and 21 min (bands at 1 k-point) on 16 vCPUs (Intel Xeon)."]}}